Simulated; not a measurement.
{"formula": "SrO", "space_group": "Fm-3m", "property": "an insulator's onset of absorption, refractive index and limiting solar efficiency", "method": {"name": "an absorption spectrum, starting from the crystal as relaxed in r²SCAN", "program": "dft", "settings": {"gap": "G0W0", "wavelength": 589, "thickness": 500}, "run_in": "r²SCAN", "by_quantity": ["optical gap: r²SCAN with independent particles and G₀W₀'s gap, where absorption reaches 1 per μm; by direct transitions alone, 0.13 eV above the indirect gap", "band gap: G₀W₀ from r²SCAN", "birefringence: r²SCAN with independent particles and G₀W₀'s gap, at 589 nm; in size", "birefringence: r²SCAN with independent particles and G₀W₀'s gap, at long wavelengths; in size", "electronic permittivity: r²SCAN with independent particles and G₀W₀'s gap", "refractive index: r²SCAN with independent particles and G₀W₀'s gap, at 589 nm", "refractive index: r²SCAN with independent particles and G₀W₀'s gap, at long wavelengths"], "in_general": "Direct transitions are summed as independent particles, usually on r²SCAN's bands, and all are moved by one shift, to the chosen method's least direct gap. Excitons, local fields, phonons and spin–orbit coupling are left out. Abbe numbers are typically a quarter too high, and absorption near the edge is often only half the measured. The DFT code gives the shifted dielectric function and the gap's transitions, from few k-points, since it interpolates by k·p theory. Our own scripts work out the absorption, indices, Kane energy and a film's limiting efficiency under NREL's ASTM G173 spectrum.", "caveats": ["A shift to G₀W₀'s gap, with no excitons to draw the absorption back down, tends to make the index and its dispersion too low, most where the gap is wide."]}, "notes": ["A shift to G₀W₀'s gap, with no excitons to draw the absorption back down, tends to make the index and its dispersion too low, most where the gap is wide. Our tests of the index and the Abbe number were with HSE06's gap."], "structure": {"cell": {"a": 5.16}, "sites": [["Sr", "4a", 0, 0, 0], ["O", "4b", 0.5, 0.5, 0.5]], "relaxed_in": "r²SCAN", "starting_structure": "a measured one from the Crystallography Open Database"}, "values": {"photon_energy_at_which_absorption_reaches_1_per_μm_in_eV": "5.74 (by direct transitions alone, 0.13 eV above the indirect gap)", "height_of_the_onset_of_absorption_above_the_band_gap_in_eV": 0.13, "Kane_energy_of_the_transition_across_the_least_direct_gap_in_eV": 2.12, "spread_of_the_onset_of_absorption_between_polarisations_in_eV": 0, "absorption_coefficient_at_589_nm_in_per_μm": 0, "limiting_solar_efficiency_of_a_film_500_nm_thick_in_%": 0, "refractive_index_at_589_nm": 1.8, "refractive_index_at_589_nm_if_that_lies_below_the_direct_gap": 1.8, "long-wave_refractive_index_by_independent_particles": 1.78, "electronic_permittivity_by_independent_particles": 3.16, "birefringence_at_589_nm": 0, "birefringence_at_589_nm_if_that_lies_below_the_direct_gap": 0, "long-wave_birefringence_by_independent_particles": 0, "Abbe_number": 47.4, "band_gap_by_G₀W₀_to_which_the_spectrum_is_moved_in_eV": 5.61}, "notes_on_the_results": {"notes": ["Optical spectrum by independent particles, in the DFT code with r²SCAN, without excitons, local fields, phonons or spin–orbit coupling. Every transition is moved up by 1.86 eV, which makes the least direct gap the same as in G₀W₀ from r²SCAN, 5.74 eV. The band gap in G₀W₀ from r²SCAN is 5.61 eV, and without phonons nothing is absorbed between the two.", "The transition across r²SCAN's least direct gap, at X, is allowed: its Kane energy 2|p|²/m is 2.12 eV, as a mean over polarisations. That is summed over the 2 transitions within about 0.03 eV of the lowest.", "Averaged over polarisations, absorption reaches 1 per μm (10⁴ cm⁻¹) at 5.74 eV, which is 0.13 eV above the band gap of 5.61 eV, and 10 per μm at 5.96 eV. At 589 nm (2.10 eV) there is none.", "Up to 13 eV, the mean ε₂ has peaks of 3.6 at 10.4 eV and 5.7 at 11.8 eV.", "With the ions held, the mean permittivity is 3.16 in the static limit, for a long-wave index of 1.78. At 589 nm the refractive index is 1.80. The index rises by 0.0169 from 656 to 486 nm, for an Abbe number of 47.4.", "So wide a gap takes little sunlight: a film 500 nm thick would have a limiting efficiency of 0.0%."]}, "run_times": {"this_calculation": ["G₀W₀@r²SCAN quasiparticle energies with their ground state, 6 runs (2 atoms): from 1 s (16 k-points, 86 bands, 100 eV screening cutoff) to 59 s (16 k-points, 1,154 bands, 600 eV screening cutoff) on 4 vCPUs (Intel Xeon), summing to 97 s.", "r²SCAN single point with band energies (2 atoms, 7×7×7 k-mesh, bands at 9 k-points): 1 s on 4 vCPUs (Intel Xeon).", "r²SCAN single point with independent-particle optics, 2 runs (2 atoms, 8×8×8 k-mesh): 2 s (1 k-point for the optics, 10 empty bands) and 3 s (13 empty bands) on 4 vCPUs (Intel Xeon).", "Together these used 6.9 vCPU-minutes."]}}